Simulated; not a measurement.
{"formula": "PdAgAuBi", "space_group": "F-43m", "property": "plasma frequency and Fermi velocity", "method": {"name": "r²SCAN", "program": "The DFT code and BoltzTraP2 26.3.1", "known_error": "In our tests on 28 metals, its plasma frequencies missed the measured ones by 13% in the median and were mostly too high, most of all in the magnets Fe and FeSn, at 1.7 and 2.6 times the measured."}, "notes": ["BoltzTraP2 interpolated the bands from 104 irreducible k-points. The sums over the Fermi surface are at 300 K, without spin–orbit coupling. The plasma frequency is Drude's, unscreened. All electrons are taken to have one mean free path λ, which isn't calculated. Correlations that make electrons heavier are left out."], "values": {"plasma_frequency_eV": 5.48, "rms_fermi_velocity_1e5_m_per_s": 10.6, "resistivity_times_mean_free_path_1e-16_ohm_m2": 17.3}, "structure": {"cell": {"a": 6.767}, "sites": [["Pd", "4a", 0, 0, 0], ["Ag", "4c", 0.25, 0.25, 0.25], ["Au", "4b", 0.5, 0.5, 0.5], ["Bi", "4d", 0.75, 0.75, 0.75]], "relaxed_in": "r²SCAN", "starting_structure": "a calculated one from the Alexandria database"}, "ground_state": {"method": "r²SCAN", "program": "dft", "energy_above_hull_meV_per_atom": 122, "magnetic_order": "none"}, "notes_on_the_results": {"notes": ["On their own k-mesh, these sums have 0.20 states per eV and atom at the Fermi level."]}, "run_times": {"this_property": ["r²SCAN single point with band energies, 3 runs (4 atoms, 8×8×8 k-mesh): from 5 s (bands at 45 k-points) to 54 s (bands at 320 k-points) on 4 vCPUs, summing to 73 s.", "BoltzTraP2, band interpolation and Boltzmann transport, 2 runs (4 atoms, 2 bands): 6 s (45 irreducible k-points) and 6 s (104 irreducible k-points) on 4 vCPUs (Intel Xeon).", "Together these used 5.7 vCPU-minutes."]}}